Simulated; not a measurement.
{"formula": "Fe2Se", "space_group": "Cmcm", "property": "electric field gradients and quadrupole couplings", "method": {"name": "r²SCAN+rVV10", "program": "dft", "known_error": "In our tests on 74 crystals, none a known magnet or with a U, 83 quadrupole couplings lay typically 10% from the measured ones, but small ones can be far off, and in four salts with nearly degenerate d orbitals Fe's Mössbauer splittings were mostly 1.6 to 3 times too large."}, "notes": ["The gradients are for atoms at rest. Vzz is the tensor's principal value of largest size. A site's number counts its element's sites in the structure's order.", "The gradients are those of the magnetic state, whose order, uneven filling of the orbitals or slight distortion can give a site a gradient or an asymmetry that the structure's symmetry forbids. Where it makes a site's atoms differ, the largest is given.", "The remaining notes are on the crystal's structure and ground state.", "r²SCAN+rVV10 can give a metal moments that are too large, or that the real one lacks, and can choose the wrong order.", "r²SCAN puts the magnetic metals Cr, Fe and Co too low in energy beside many of their compounds, so this crystal's energy above the hull may be too high."], "caution": "Some of these results are doubtful; see the notes after them.", "values": {"sites": {"Fe1": {"Vzz_1e21_V_per_m2": 5.96, "asymmetry": 0.49, "Vzz_axis": "along b"}, "Fe2": {"Vzz_1e21_V_per_m2": -2.7, "asymmetry": 0.66, "Vzz_axis": "along a"}, "Se": {"Vzz_1e21_V_per_m2": 11.7, "asymmetry": 0.95}}}, "structure": {"cell": {"a": 3.867, "b": 16.202, "c": 3.213}, "sites": [["Fe", "4c", 0, 0.0654, 0.25], ["Fe", "4c", 0, 0.4427, 0.25], ["Se", "4c", 0, 0.6666, 0.25]], "relaxed_in": "r²SCAN+rVV10", "starting_structure": "a calculated one from the Alexandria database"}, "ground_state": {"method": "r²SCAN+rVV10", "program": "dft", "energy_above_hull_meV_per_atom": 123, "magnetic_order": "antiferromagnetic", "kind_of_order_is_decided_in_this_method": false}, "notes_on_the_results": {"notes": ["By Löwdin's projections, Fe1's d orbitals hold 6.61 electrons, and dxy + dx²−y² − (dxz + dyz)/2 − dz² is +0.26, with z along the axis of Vzz; Fe2's d orbitals hold 6.76 electrons, and dxy + dx²−y² − (dxz + dyz)/2 − dz² is −0.18, with z along the axis of Vzz. These counts move charge from anions to cations, so they compare only between sites with like neighbours, and to about 0.03 electron. A positive imbalance makes Vzz more positive, but uneven p orbitals, which aren't counted, often outweigh it.", "At Se, a coarser mesh of k-points may change the gradient by up to a quarter, or by 0.04 × 10²¹ V/m² where it is small.", "Where the asymmetry is near 1, Vzz's sign and axis say little.", "The remaining notes are on the crystal's structure and ground state.", "The magnetic order is undecided, since the lowest states are too close to rank with confidence."]}, "run_times": {"this_property": ["r²SCAN+rVV10 single point with electric field gradients, 2 runs (12 atoms, spin-polarised): 65 s (448 k-points) and 2.1 min (936 k-points) on 16 vCPUs (AMD EPYC).", "r²SCAN+rVV10 single point (12 atoms, 440 k-points, spin-polarised): 68 s on 16 vCPUs (AMD EPYC).", "Together these used 69 vCPU-minutes."]}}